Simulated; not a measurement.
{"formula": "LiBa2B5O10", "space_group": "P2_1/m", "property": "lattice thermal conductivity", "of": {"temperature_K": 300}, "method": {"name": "the phonons' Boltzmann equation with three-phonon, four-phonon and isotope scattering, and wave-like tunnelling between branches, on forces from r²SCAN", "program": "The DFT code, phono3py 4.13 and FourPhonon 1.3, with our own scripts for the force constants", "known_error": "In our test of r²SCAN near 300 K on 44 crystals that are bonded in three dimensions, it lay typically 13% above single crystals' measured values and 50% above polycrystals', and one in ten was off by a factor of 2."}, "notes": ["The crystal is taken as perfectly ordered, and any mixing of its elements on one kind of site, as in a solid solution, would usually lower the conductivity, and greatly if their masses differ widely.", "The conductivity is a mean over directions, for the perfect lattice as it is at 0 K, whether or not that survives to this temperature.", "The force constants were fitted to the forces in 70 randomly displaced supercells, with Born charges found by perturbation theory with r²SCAN.", "The strongest bonds set the cubic forces' share, which says little of a loosely held atom.", "The carriers' medians are weighted by the heat that each mode carries, and that of the free path needn't be the product of the other two. These medians follow whichever modes still carry the heat, so more scattering can raise them.", "The carriers' speed along a direction is only its part that way, and the figures that name no direction are of the mean.", "Branches are counted from the lowest at each wavevector.", "The phonons' mesh has 135 wavevectors, and a listed mode's share of the heat is that of all its equivalent wavevectors together. The modes nearest Γ also stand for the longer waves that the mesh misses, so their shares, and those of the lowest frequencies, depend on the mesh.", "Tunnelling between branches is in the conductivity, and is left out of the shares of the heat and of the medians.", "Wavevectors q are in the reciprocal axes of the conventional cell.", "The remaining notes are on the crystal's structure and ground state.", "The gap in r²SCAN is typically 20 to 30% too narrow, by our tests."], "structure": {"cell": {"a": 4.416, "b": 14.581, "c": 6.719, "beta": 104.31}, "sites": [["Li", "2e", 0.0125, 0.25, 0.0229], ["Ba", "4f", 0.3338, 0.5885, 0.6966], ["B", "2e", 0.2334, 0.25, 0.4974], ["B", "4f", 0.0484, 0.5796, 0.1779], ["B", "4f", 0.44, 0.1637, 0.8239], ["O", "2e", 0.0529, 0.25, 0.3053], ["O", "2e", 0.3775, 0.25, 0.9167], ["O", "4f", 0.1715, 0.5131, 0.3096], ["O", "4f", 0.2201, 0.6454, 0.1052], ["O", "4f", 0.2779, 0.0868, 0.8973], ["O", "4f", 0.3319, 0.1678, 0.5974]], "relaxed_in": "r²SCAN", "starting_structure": "a calculated one from the Materials Project"}, "values": {"conductivity_W_per_m_K": 2.0, "conductivity_by_axis_W_per_m_K": {"a": 3.1, "b": 1.2, "c": 1.6}, "isotopically_pure_conductivity_W_per_m_K": 2.1, "conductivity_in_100_nm_grains_W_per_m_K": 1.7, "conductivity_by_axis_within_one_100_nm_grain_W_per_m_K": {"a": 2.7, "b": 1.0, "c": 1.3}, "frequency_below_which_heat_is_carried_in_100_nm_grains_cm-1": {"50%": 65, "90%": 456}, "percent_of_heat_by_the_lowest_three_branches_in_100_nm_grains": 43, "lattice_thermal_diffusivity_mm2_per_s": 0.97, "isochoric_heat_capacity_MJ_per_m3_K": 2.06, "heat_carriers": {"median_free_path_nm": 14, "median_speed_km_per_s": 2.2, "median_lifetime_ps": 5.7, "percent_of_heat_capacity_that_carries_half_the_heat": 1.0}, "heat_carriers_along_the_best_direction": {"median_speed_km_per_s": 1.9, "median_lifetime_ps": 4.4, "percent_of_heat_capacity_that_carries_half_the_heat": 1.6}, "heat_carriers_along_the_worst_direction": {"median_speed_km_per_s": 1.6, "median_lifetime_ps": 8.8, "percent_of_heat_capacity_that_carries_half_the_heat": 0.26}, "frequency_below_which_heat_is_carried_cm-1": {"50%": 58, "90%": 397}, "percent_of_heat_by_frequency_cm-1": {"0 to 100": 71, "100 to 200": 9, "200 to 300": 6, "300 to 400": 4, "400 to 500": 2, "500 to 600": 3, "600 to 700": 2, "over 700": 3}, "percent_of_heat_by_branch": {"1": 23, "2": 17, "3": 11, "4": 6, "5": 6, "6": 2, "7 to 108": 34}, "modes_that_carry_the_most_heat": [{"branch": 1, "at": "q = (1/9, 0, 0)", "equivalent_wavevectors": 2, "frequency_cm-1": 26, "speed_km_per_s": 3.6, "lifetime_ps": 27, "percent_of_heat": 5.4}, {"branch": 3, "at": "q = (1/9, 0, 0)", "equivalent_wavevectors": 2, "frequency_cm-1": 54, "speed_km_per_s": 4.9, "lifetime_ps": 12, "percent_of_heat": 4.2}, {"branch": 2, "at": "q = (1/9, 1/3, 0)", "equivalent_wavevectors": 4, "frequency_cm-1": 35, "speed_km_per_s": 2.8, "lifetime_ps": 18, "percent_of_heat": 3.8}, {"branch": 1, "at": "q = (1/9, 1/3, 0)", "equivalent_wavevectors": 4, "frequency_cm-1": 33, "speed_km_per_s": 2.8, "lifetime_ps": 17, "percent_of_heat": 3.4}, {"branch": 1, "at": "q = (0, 1/3, 0)", "equivalent_wavevectors": 2, "frequency_cm-1": 20, "speed_km_per_s": 2.6, "lifetime_ps": 28, "percent_of_heat": 2.6}, {"branch": 2, "at": "q = (0, 0, 1/5)", "equivalent_wavevectors": 2, "frequency_cm-1": 27, "speed_km_per_s": 2.2, "lifetime_ps": 27, "percent_of_heat": 2.5}, {"branch": 2, "at": "q = (0, 1/3, 0)", "equivalent_wavevectors": 2, "frequency_cm-1": 26, "speed_km_per_s": 3.3, "lifetime_ps": 14, "percent_of_heat": 2.1}, {"branch": 5, "at": "q = (1/9, 1/3, 0)", "equivalent_wavevectors": 4, "frequency_cm-1": 62, "speed_km_per_s": 3.8, "lifetime_ps": 5.4, "percent_of_heat": 2.0}], "heat_capacity_weighted_anharmonic_linewidth_percent_of_frequency": 2.4, "cubic_forces_at_classical_thermal_displacements_percent_of_harmonic": 13, "four_phonon_percent_of_heat_carrying_phonons_scattering": 11, "tunnelling_percent_of_conductivity": 13}, "ground_state": {"method": "r²SCAN", "program": "dft", "energy_above_hull_meV_per_atom": 0, "magnetic_order": "none"}, "notes_on_the_results": {"notes": ["The conductivity would be 13% higher without four-phonon scattering, and unchanged in the relaxation-time approximation.", "Our own correction for the longest sound waves, which phono3py's mesh samples poorly, gives 15% of the conductivity.", "The grains' walls are taken to scatter every phonon. The conductivity in grains includes 0.26 W/(m K) of tunnelling, which was calculated again with the walls' scattering added to the modes' widths. The values by axis within one grain include tunnelling.", "Tunnelling isn't calculated again for the mean values without four-phonon scattering and with one isotope of each element, but is held at 0.26 W/(m K).", "By the fitted force constants, the lowest optical mode at Γ is 49 cm⁻¹, moving the atoms mostly along c, with 76% of its kinetic energy on Ba and 20% on O; and the lowest mode of the waves that double the cell, at q = (0, 1/2, 0), is 30 cm⁻¹, moving the atoms mostly along c, with 59% of its kinetic energy on Ba and 30% on O. Under 40 cm⁻¹ the fit can be off by tens of cm⁻¹, and can hide a weak instability. A mode can be low because its atoms are heavy, so these shares needn't show which atom is held most loosely.", "A separate calculation of its harmonic spectrum, by frozen waves, found no imaginary mode at its own wavevectors."]}, "run_times": {"this_property": ["Drawing of randomly displaced supercells: 3 s on 4 vCPUs (AMD EPYC).", "r²SCAN single point, 74 runs: from 7 s (108 atoms, 2 k-points) to 34 s (180 atoms, 6 k-points) on 16 vCPUs (AMD EPYC), summing to 16 min.", "r²SCAN DFPT permittivity and Born charges with their ground state (36 atoms, 24 k-points, further k-points of its own for the field's response): 30 s on 16 vCPUs (AMD EPYC).", "phono3py and FourPhonon, phonon Boltzmann transport with three-phonon scattering and randomly sampled four-phonon processes, after a fit of force constants to given forces (36 atoms, 135 three-phonon q-points): 12 min on 16 vCPUs (AMD EPYC).", "Together these used 7.7 vCPU-hours."]}}